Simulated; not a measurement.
{"series": "Ions by the loss of F from MHFCl2, in the gas", "what_changes": "the central atom, M", "about": "These values are gathered from the members' own records, and the series may have further members that aren't given here. A pair of members is compared in the methods that have both. The methods disagree on it if two put it in opposite orders, each by more than any stated margin, and it's otherwise too close to tell if one is within that margin. Signs are counted likewise. A percentage is null where the mean size is within the margin. Agreement between methods doesn't show that they're right.", "quantities": [{"quantity": "the threshold at 0 K of dissociative attachment, with the electron on what is lost, in eV", "methods_and_checks": ["A threshold is the least energy that an electron has to bring for the parts at rest, with no barrier or resonance calculated, and a negative one means that the step gives out energy. Single points in PySCF, in a triple-zeta basis with diffuse functions (quadruple zeta for CCSD(T)), on ωB97X-D3(BJ) structures, with a shared spin–orbit shift and, unless the value is vertical, zero-point energy. A member may never have been made. Each ion has the lowest form that any start reached. Other isomers weren't searched for, and may lie lower. Thresholds of attachment aren't checked against measurements."], "members": [{"member": "e⁻ + CHFCl2 → CHCl2 + F⁻", "ωB97M-V": 1.31, "PBE0-D3(BJ)": 1.26, "r²SCAN-D4": 1.19, "B2GP-PLYP-D3(BJ)": 1.17, "CCSD(T)": 1.28}, {"member": "e⁻ + SiHFCl2 → SiHCl2 + F⁻", "ωB97M-V": 3.33, "PBE0-D3(BJ)": 3.15, "r²SCAN-D4": 3.19, "B2GP-PLYP-D3(BJ)": 3.23, "CCSD(T)": 3.35}, {"member": "e⁻ + GeHFCl2 → GeHCl2 + F⁻", "ωB97M-V": 1.91, "PBE0-D3(BJ)": 1.88, "r²SCAN-D4": 1.9, "B2GP-PLYP-D3(BJ)": 1.92, "CCSD(T)": 2.03}], "agreement": {"margin": 0.05, "all methods": {"on_each_member's_sign": {"agree": 3, "disagree": 0}, "on_each_pair's_order": {"agree": 3, "disagree": 0}}, "PBE0-D3(BJ) against ωB97M-V": {"on_each_member's_sign": {"agree": 3, "disagree": 0}, "on_each_pair's_order": {"agree": 3, "disagree": 0}, "mean_difference": -0.0867, "mean_absolute_difference_as_percent_of_the_mean_size": 4.0, "mean_absolute_difference_in_changes_between_members_as_percent_of_their_mean_size": 7.4}, "r²SCAN-D4 against ωB97M-V": {"on_each_member's_sign": {"agree": 3, "disagree": 0}, "on_each_pair's_order": {"agree": 3, "disagree": 0}, "mean_difference": -0.09, "mean_absolute_difference_as_percent_of_the_mean_size": 4.1, "mean_absolute_difference_in_changes_between_members_as_percent_of_their_mean_size": 6.4}, "B2GP-PLYP-D3(BJ) against ωB97M-V": {"on_each_member's_sign": {"agree": 3, "disagree": 0}, "on_each_pair's_order": {"agree": 3, "disagree": 0}, "mean_difference": -0.0767, "mean_absolute_difference_as_percent_of_the_mean_size": 3.8, "mean_absolute_difference_in_changes_between_members_as_percent_of_their_mean_size": 7.4}, "CCSD(T) against ωB97M-V": {"on_each_member's_sign": {"agree": 3, "disagree": 0}, "on_each_pair's_order": {"agree": 3, "disagree": 0}, "mean_difference": 0.0367, "mean_absolute_difference_as_percent_of_the_mean_size": 2.6, "mean_absolute_difference_in_changes_between_members_as_percent_of_their_mean_size": 7.4}}}, {"quantity": "the threshold at 0 K of dissociative ionisation, in eV", "methods_and_checks": ["A threshold is the least energy that an electron has to bring for the parts at rest, with no barrier or resonance calculated, and a negative one means that the step gives out energy. Single points in PySCF, in a triple-zeta basis with diffuse functions (quadruple zeta for CCSD(T)), on ωB97X-D3(BJ) structures, with a shared spin–orbit shift and, unless the value is vertical, zero-point energy. A member may never have been made. Each ion has the lowest form that any start reached. Other isomers weren't searched for, and may lie lower. The check that follows covers only the members that are marked as within it. On 16 measured thresholds of dissociative ionisation (of halomethanes, three hydrides and three carbonyls), ωB97M-V is off by a mean of 0.25 eV (2.1%), which passes the limit of 3% that was set beforehand, as do its trends."], "members": [{"member": "e⁻ + SiHFCl2 → SiHCl2⁺ + F + 2 e⁻", "ωB97M-V": 14.35, "PBE0-D3(BJ)": 14.26, "r²SCAN-D4": 14.4, "B2GP-PLYP-D3(BJ)": 14.34, "CCSD(T)": 14.47}, {"member": "e⁻ + GeHFCl2 → GeHCl2⁺ + F + 2 e⁻", "ωB97M-V": 13.41, "PBE0-D3(BJ)": 13.31, "r²SCAN-D4": 13.47, "B2GP-PLYP-D3(BJ)": 13.42, "CCSD(T)": 13.52}], "agreement": {"margin": 0.05, "all methods": {"on_each_member's_sign": {"agree": 2, "disagree": 0}, "on_each_pair's_order": {"agree": 1, "disagree": 0}}, "PBE0-D3(BJ) against ωB97M-V": {"on_each_member's_sign": {"agree": 2, "disagree": 0}, "on_each_pair's_order": {"agree": 1, "disagree": 0}, "mean_difference": -0.095, "mean_absolute_difference_as_percent_of_the_mean_size": 0.7, "mean_absolute_difference_in_changes_between_members_as_percent_of_their_mean_size": 1.1}, "r²SCAN-D4 against ωB97M-V": {"on_each_member's_sign": {"agree": 2, "disagree": 0}, "on_each_pair's_order": {"agree": 1, "disagree": 0}, "mean_difference": 0.055, "mean_absolute_difference_as_percent_of_the_mean_size": 0.4, "mean_absolute_difference_in_changes_between_members_as_percent_of_their_mean_size": 1.1}, "B2GP-PLYP-D3(BJ) against ωB97M-V": {"on_each_member's_sign": {"agree": 2, "disagree": 0}, "on_each_pair's_order": {"agree": 1, "disagree": 0}, "mean_difference": 0.0, "mean_absolute_difference_as_percent_of_the_mean_size": 0.1, "mean_absolute_difference_in_changes_between_members_as_percent_of_their_mean_size": 2.1}, "CCSD(T) against ωB97M-V": {"on_each_member's_sign": {"agree": 2, "disagree": 0}, "on_each_pair's_order": {"agree": 1, "disagree": 0}, "mean_difference": 0.115, "mean_absolute_difference_as_percent_of_the_mean_size": 0.8, "mean_absolute_difference_in_changes_between_members_as_percent_of_their_mean_size": 1.1}}}, {"quantity": "the threshold at 0 K of dissociative attachment, with the electron on what remains, in eV", "methods_and_checks": ["A threshold is the least energy that an electron has to bring for the parts at rest, with no barrier or resonance calculated, and a negative one means that the step gives out energy. Single points in PySCF, in a triple-zeta basis with diffuse functions (quadruple zeta for CCSD(T)), on ωB97X-D3(BJ) structures, with a shared spin–orbit shift and, unless the value is vertical, zero-point energy. A member may never have been made. Each ion has the lowest form that any start reached. Other isomers weren't searched for, and may lie lower. Thresholds of attachment aren't checked against measurements."], "members": [{"member": "e⁻ + SiHFCl2 → SiHCl2⁻ + F", "ωB97M-V": 4.24, "PBE0-D3(BJ)": 4.15, "r²SCAN-D4": 4.34, "B2GP-PLYP-D3(BJ)": 4.33, "CCSD(T)": 4.35}, {"member": "e⁻ + GeHFCl2 → GeHCl2⁻ + F", "ωB97M-V": 2.2, "PBE0-D3(BJ)": 2.17, "r²SCAN-D4": 2.28, "B2GP-PLYP-D3(BJ)": 2.3, "CCSD(T)": 2.35}], "agreement": {"margin": 0.05, "all methods": {"on_each_member's_sign": {"agree": 2, "disagree": 0}, "on_each_pair's_order": {"agree": 1, "disagree": 0}}, "PBE0-D3(BJ) against ωB97M-V": {"on_each_member's_sign": {"agree": 2, "disagree": 0}, "on_each_pair's_order": {"agree": 1, "disagree": 0}, "mean_difference": -0.06, "mean_absolute_difference_as_percent_of_the_mean_size": 1.9, "mean_absolute_difference_in_changes_between_members_as_percent_of_their_mean_size": 2.9}, "r²SCAN-D4 against ωB97M-V": {"on_each_member's_sign": {"agree": 2, "disagree": 0}, "on_each_pair's_order": {"agree": 1, "disagree": 0}, "mean_difference": 0.09, "mean_absolute_difference_as_percent_of_the_mean_size": 2.8, "mean_absolute_difference_in_changes_between_members_as_percent_of_their_mean_size": 1.0}, "B2GP-PLYP-D3(BJ) against ωB97M-V": {"on_each_member's_sign": {"agree": 2, "disagree": 0}, "on_each_pair's_order": {"agree": 1, "disagree": 0}, "mean_difference": 0.095, "mean_absolute_difference_as_percent_of_the_mean_size": 3.0, "mean_absolute_difference_in_changes_between_members_as_percent_of_their_mean_size": 0.5}, "CCSD(T) against ωB97M-V": {"on_each_member's_sign": {"agree": 2, "disagree": 0}, "on_each_pair's_order": {"agree": 1, "disagree": 0}, "mean_difference": 0.13, "mean_absolute_difference_as_percent_of_the_mean_size": 4.0, "mean_absolute_difference_in_changes_between_members_as_percent_of_their_mean_size": 2.0}}}]}